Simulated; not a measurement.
{"formula": "CaBi2UO8", "space_group": "Cmmm", "property": "band gap", "method": {"name": "HSE06, without phonons or spin–orbit coupling, but for the values that name the coupling", "program": "dft", "known_error": "In our tests HSE06 closed several narrow gaps, of up to 0.3 eV, and an optical one of 0.75 eV. A zero can also be false where the real crystal has a lower symmetry."}, "notes": ["The calculation keeps the crystal's symmetry, so it could miss a gap that needs orbitals or charges to order, or atoms to pair."], "caution": "The crystal's structure or ground state is in some doubt; see the notes after the results.", "structure": {"cell": {"a": 7.178, "b": 7.264, "c": 6.988}, "sites": [["Ca", "2a", 0, 0, 0], ["Bi", "4l", 0, 0.5, 0.2459], ["U", "2d", 0, 0, 0.5], ["O", "4i", 0, 0.317, 0], ["O", "4j", 0, 0.3021, 0.5], ["O", "8o", 0.1866, 0, 0.2801]], "relaxed_in": "r²SCAN", "starting_structure": "a calculated one from the Alexandria database"}, "values": {"band_gap_eV": 0.0, "band_gap_with_spin_orbit_eV": 0.0}, "ground_state": {"method": "r²SCAN", "program": "dft", "energy_above_hull_meV_per_atom": 99, "band_gap_eV": 0.0, "band_gap_with_spin_orbit_eV": 0.0, "magnetic_order": "none"}, "notes_on_the_results": {"notes": ["The bands touch, cross or nearly do, so any gap is under 0.05 eV.", "The band edges aren't followed once the gap has closed, so how far the bands overlap or have crossed is unknown.", "When HSE06 is made self-consistent with spin–orbit coupling, any gap is still under 0.05 eV.", "The remaining notes are on the crystal's structure and ground state.", "The ground state's bands, in r²SCAN, touch or overlap only slightly, and that functional can close a real gap."]}, "run_times": {"this_property": ["HSE06 single point with band energies (12 atoms, 108 k-points, bands at 6 k-points): 3.3 min on 16 vCPUs (Intel Xeon).", "HSE06 single point (12 atoms, 108 k-points): 46 s on 16 vCPUs (Intel Xeon).", "HSE06+SOC single point with band energies (12 atoms, 108 k-points, bands at 3 k-points): 5.8 min on 32 vCPUs (Intel Xeon).", "Together these used 4.2 vCPU-hours."]}}